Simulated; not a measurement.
{"formula": "CeCo3B2", "space_group": "P6/mmm", "property": "relaxed structure and ground state", "method": {"name": "PBE+D3", "program": "dft", "in_general": "The crystal is relaxed with density functional theory in a plane-wave PAW code, using PBE+D3, with spin. That is PBE, a GGA functional, with the D3(BJ) correction for dispersion forces. DFT starts from a learned potential's guess (PET-MAD or PET-OMat) where that lies near the starting structure, and from the starting structure too where the guess goes far. A few collinear magnetic orders are tried wherever a moment survives, and the relaxation keeps the starting symmetry unless such an order lowers it. All this is at 0 K, for perfectly ordered crystals, without zero-point energy, spin–orbit coupling or a Hubbard U."}, "notes": ["Ce's 4f electrons are in the valence. Functionals often place such levels poorly, and we haven't tested PBE+D3 on them."], "structure": {"cell": {"a": 4.991, "c": 2.988}, "sites": [["Ce", "1a", 0, 0, 0], ["Co", "3g", 0.5, 0, 0.5], ["B", "2c", "1/3", "2/3", 0]], "relaxed_in": "PBE+D3", "starting_structure": "a measured one from the Crystallography Open Database", "before_relaxation": {"space_group": "P6/mmm", "cell": {"a": 5.061, "c": 3.038}, "sites": [["Ce", "1a", 0, 0, 0], ["Co", "3g", 0.5, 0, 0.5], ["B", "2c", "1/3", "2/3", 0]]}}, "values": {"volume_Å3_per_atom": 10.74, "density_g_per_cm3": 8.72, "formation_energy_eV_per_atom": -0.526, "band_gap_eV": 0.0, "magnetic_order": "none"}, "measured": ["Measured at an unlisted temperature: a = 5.061 Å and c = 3.038 Å (Monatshefte für Chemie 104, 1623, 1973; COD 1510931). The relaxed volume is 4.3% smaller."], "notes_on_the_results": {"notes": ["Relaxed CeCo₃B₂: space group P6/mmm, 6 atoms in the primitive cell, 10.74 Å³ per atom, 8.72 g/cm³", "Neighbours: Ce has 6 B at 2.88 Å, 12 Co at 2.91 Å and 2 Ce at 2.99 Å. Co has 4 B at 2.08 Å, 4 Co at 2.50 Å and 4 Ce at 2.91 Å. B has 6 Co at 2.08 Å and 3 Ce at 2.88 Å [BCo₆Ce₃ tricapped trigonal prism].", "Formation energy: −0.526 eV per atom, from fcc Ce (space group Fm-3m), ferromagnetic hcp Co (space group P6_3/mmc) and α-rhombohedral B (space group R-3m).", "Magnetism: no moments. No lower state came from starting with parallel or opposed spins.", "Band gap (PBE+D3): none, so it is a metal. The density of states at the Fermi level, averaged over about 0.1 eV, is 0.45 per eV per atom."]}, "run_times": {"this_calculation": ["PBE+D3 single point, 15 runs: from 2 s (6 atoms, 588 k-points, light settings) to 1.9 min (12 atoms, 294 k-points, spin-polarised, light settings) on 4 vCPUs, summing to 8.4 min.", "PBE+D3 relaxation, 2 runs (6 atoms): 9 s (768 k-points, 5 steps) and 18 s (1,700 k-points, 4 steps) on 4 vCPUs (AMD EPYC).", "PBE+D3 single point with band energies (6 atoms, 832 k-points, bands at 272 k-points): 8 s on 4 vCPUs (AMD EPYC).", "s-dftd3, D3 dispersion energies at several volumes (6 atoms): 1 s on 4 vCPUs (Intel Xeon).", "Together these used 36 vCPU-minutes."]}}